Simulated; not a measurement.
{"formula": "RbPbMgCl6", "space_group": "P-31c", "property": "Bader charges", "method": {"name": "r²SCAN+rVV10, with Bader's analysis of the density", "program": "our DFT code", "known_error": "In our tests on over 100 crystals, our DFT code's and VASP's mean charges of an element differed by 0.01 e in the median, and by about 0.3 e at most, in perchlorates, where our DFT code's match a calculation with all the electrons."}, "notes": ["A Bader charge is not an oxidation state: in a salt it's usually smaller, and in an alloy it also counts how the atoms share the space.", "Our own script averages the atoms' charges, and gives any maximum of the density on a bond between two like atoms of a non-metal or metalloid to those atoms.", "The values leave out spin–orbit coupling.", "The remaining notes are on the crystal's structure and ground state.", "r²SCAN+rVV10 can choose the wrong magnetic order, or give one to a crystal that really has none."], "caution": "The crystal's structure or ground state is in some doubt; see the notes after the results.", "structure": {"cell": {"a": 6.768, "c": 14.081}, "sites": [["Rb", "2b", 0, 0, 0], ["Pb", "2c", "1/3", "2/3", 0.25], ["Mg", "2d", "2/3", "1/3", 0.25], ["Cl", "12i", 0.0227, 0.384, 0.6438]], "relaxed_in": "r²SCAN+rVV10", "starting_structure": "a calculated one from the Alexandria database"}, "values": {"mean_charges_e": {"Rb": 0.89, "Pb": 1.5, "Mg": 1.74, "Cl": -0.69}, "mean_basin_volumes_Å3": {"Rb": 29.0, "Pb": 20.3, "Mg": 5.5, "Cl": 34.6}}, "ground_state": {"method": "r²SCAN+rVV10", "program": "our DFT code", "energy_above_hull_meV_per_atom": 90, "magnetic_order": "antiferromagnetic", "kind_of_order_is_decided_in_this_method": false}, "notes_on_the_results": {"notes": ["The basins leave out 6% of the cell, where the density is under 0.001 electrons per bohr³.", "The remaining notes are on the crystal's structure and ground state.", "The magnetic order is undecided, since the lowest states are too close to rank with confidence.", "The gap depends on the order: in r²SCAN+rVV10 and on the same k-points, another state, with a net moment of 1.0 μB per formula unit, has a gap that is 0.16 eV narrower.", "The ground state's band edges weren't searched for again with spin–orbit coupling, so its gap with that may be too wide.", "In r²SCAN+rVV10, a gap as narrow as this crystal's is often half the real one, or less.", "By the formula's charges, its Pb has a partly filled s shell, so in the real crystal those ions may split into two valences, and have no moments. In our tests the lowest forms of BaBiO₃, SrBiO₃ and BiO₂ had two Bi sites and no moments."]}, "run_times": {"this_property": ["Our DFT code, r²SCAN+rVV10 single point with Bader charges (36 atoms, 54 k-points, spin-polarised): 1.8 min on 16 vCPUs (Intel Xeon)."]}}